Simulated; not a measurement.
{"formula": "Sc3Cu4Zn2", "space_group": "C2/m", "property": "Bader charges", "method": {"name": "r²SCAN, with Bader's analysis of the density", "program": "our DFT code", "known_error": "In our tests on over 100 crystals, our DFT code's and VASP's mean charges of an element differed by 0.01 e in the median, and by about 0.3 e at most, in perchlorates, where our DFT code's match a calculation with all the electrons."}, "notes": ["Sites are numbered by element in the order of the structure's list, and are given only where an element's atoms differ by 0.05 e or more.", "A Bader charge is not an oxidation state: in a salt it's usually smaller, and in an alloy it also counts how the atoms share the space.", "Our own script averages the atoms' charges, and gives any maximum of the density on a bond between two like atoms of a non-metal or metalloid to those atoms.", "Electrons between the atoms, as in an electride, count as an atom's unless the density has a maximum there."], "values": {"mean_charges_e": {"Sc": 1.52, "Cu": -0.89, "Zn": -0.5}, "charges_of_unlike_sites_e": {"Sc1": 1.58, "Sc2": 1.5, "Cu1": -1.0, "Cu2": -0.78}, "mean_basin_volumes_Å3": {"Sc": 11.9, "Cu": 18.4, "Zn": 17.9}}, "structure": {"cell": {"a": 8.78, "b": 4.182, "c": 7.974, "beta": 97.94}, "sites": [["Sc", "2a", 0, 0, 0], ["Sc", "4i", 0.3706, 0, 0.6154], ["Cu", "4i", 0.0699, 0, 0.6423], ["Cu", "4i", 0.2847, 0, 0.9224], ["Zn", "4i", 0.3042, 0, 0.2355]], "relaxed_in": "r²SCAN", "starting_structure": "a calculated one from the Alexandria database"}, "ground_state": {"method": "r²SCAN", "program": "our DFT code", "energy_above_hull_meV_per_atom": 61, "magnetic_order": "none"}, "run_times": {"this_property": ["Our DFT code, r²SCAN single point with Bader charges (9 atoms, 640 k-points): 19 s on 16 vCPUs (Intel Xeon)."]}}